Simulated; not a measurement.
{"formula": "CdTiO3", "space_group": "Pmc2_1", "property": "refractive index and optical absorption", "method": {"name": "r²SCAN by independent particles, moved to HSE06's gap, without excitons, local fields, phonons or spin–orbit coupling", "program": "dft", "known_error": "In our tests on 54 crystals with direct gaps over 1.2 eV, it missed the refractive index measured below the gap by 3% on average, while Abbe numbers were about a quarter too high, and absorption near the edge was often only half the measured."}, "notes": ["The onsets share the error of HSE06's gap. In our tests on 25 oxides of early transition metals to which it gave 2 to 4 eV, HSE06 missed the measured gap, mostly an edge of absorption, by 0.4 eV on average, and was usually too wide.", "The remaining notes are on the crystal's structure and ground state.", "A real form can lie above another if it is made at high pressure or temperature. DFT can also misrank two forms, as r²SCAN puts rutile above anatase, and hcp Co above bcc.", "The gap in r²SCAN is typically 20 to 30% too narrow, by our tests."], "caution": "The crystal's structure or ground state is in some doubt; see the notes after the results.", "values": {"refractive_index_at_long_wavelengths": 2.33, "electronic_permittivity": 5.44, "refractive_index_at_589_nm": 2.43, "refractive_index_at_589_nm_by_polarisation": {"along a": 2.43, "along b": 2.44, "along c": 2.42}, "birefringence_at_long_wavelengths": 0.023, "birefringence_at_589_nm": 0.025, "abbe_number": 19, "onset_of_direct_absorption_at_1_per_μm_eV": 4.16, "onset_above_band_gap_eV": 0.19, "onset_of_direct_absorption_at_10_per_μm_eV": 4.33, "direct_absorption_at_589_nm_per_μm": 0, "efficiency_of_an_ideal_solar_cell_0.5_μm_thick_by_direct_absorption_percent": 0.0}, "structure": {"cell": {"a": 7.612, "b": 5.32, "c": 5.442}, "sites": [["Cd", "2a", 0, 0.2372, 0], ["Cd", "2b", 0.5, 0.2537, 0.0816], ["Ti", "4c", 0.2493, 0.2549, 0.5315], ["O", "2a", 0, 0.3424, 0.5796], ["O", "2b", 0.5, 0.1605, 0.5208], ["O", "4c", 0.2014, 0.0516, 0.2541], ["O", "4c", 0.2971, 0.4505, 0.8487]], "relaxed_in": "r²SCAN", "starting_structure": "a calculated one from the Materials Project"}, "ground_state": {"method": "r²SCAN", "program": "dft", "energy_above_hull_meV_per_atom": 26, "magnetic_order": "none"}, "notes_on_the_results": {"notes": ["Every transition is moved up by 1.14 eV, which makes the least direct gap 3.97 eV, as in HSE06. That is also its band gap.", "The transition across r²SCAN's least direct gap, at Γ, is weak: its Kane energy 2|p|²/m is 0.08 eV, as a mean over polarisations (0.23 along a, 0.00 along b and 0.00 along c). That is summed over the 2 transitions within about 0.03 eV of the lowest. The first transition at that point whose mean Kane energy is 1 eV or more lies 0.48 eV higher.", "Some polarisation reaches 1 per μm at 4.06 eV, and at 4.23 eV all of them do, a spread of 0.16 eV. By axis, it is first reached at 4.06 eV along a, 4.16 eV along b and 4.23 eV along c.", "Up to 11 eV, the mean ε₂, smoothed by 0.1 eV, has a peak of 9.6 at 5.4 eV.", "The remaining notes are on the crystal's structure and ground state.", "The crystal lies 26 meV per atom above another structure of this formula, one from the Materials Project in space group R-3."]}, "run_times": {"this_property": ["HSE06 single point with band energies (20 atoms, 54 k-points, bands at 7 k-points): 54 s on 16 vCPUs (AMD EPYC).", "r²SCAN single point with independent-particle optics, 2 runs (20 atoms, 90 k-points): 38 s (1 k-point for the optics, 50 empty bands) and 11 min (72 empty bands, k·p interpolation between the k-points) on 4 vCPUs (AMD EPYC).", "Together these used 59 vCPU-minutes."]}}